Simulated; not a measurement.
{"formula": "LuNbO4", "space_group": "P2/c", "property": "point defect", "of": {"defect": "interstitial Nb"}, "method": {"name": "HSE06 supercell at one k-point, with the atoms held where r²SCAN left them after a search in PBEsol, and corrected for its size", "program": "VASP 6.6.1, with our DFT code for the band gap and the permittivities, and pydefect 0.10.1 for the correction"}, "notes": ["Charges from +5 to −1 were calculated, in a supercell of 96 atoms whose images lie 10.7 Å apart. There, at one mean-value k-point, away from Γ, VASP relaxed 19 defect structures with PBEsol, and then, with r²SCAN, the best at each charge that the defect held. A relaxation stops, often at its first step in the second functional, once it is predicted to gain under 4 meV more in the first or 8 meV in the second, and that gain is counted. One that runs out of steps may have up to 50 meV left. The size correction (after Kumagai and Oba) uses a static permittivity of 15 to 23 by axis.", "Each charge's spin was chosen at a k-point that splits degenerate levels, and in PBEsol unless another came close there, so a higher one may be the true one. Only its likeliest places were calculated, so a lower one may have been missed. Only the nearest neighbours are listed, so longer bonds may be left out.", "The remaining notes are on the crystal's structure and ground state.", "In a wide-gap oxide of Ti, V, Nb, Ta, Mo or W, the gap in r²SCAN is typically 0 to 15% below the measured edge of absorption, by our tests."], "caution": "Some of these results are doubtful; see the notes after them.", "structure": {"cell": {"a": 5.051, "b": 5.358, "c": 5.246, "beta": 95.29}, "sites": [["Lu", "2e", 0, 0.2409, 0.25], ["Nb", "2f", 0.5, 0.7088, 0.25], ["O", "4g", 0.2503, 0.0744, 0.5891], ["O", "4g", 0.2605, 0.4403, 0.9799]], "relaxed_in": "r²SCAN", "starting_structure": "a calculated one from the Materials Project"}, "values": {"host_band_gap_eV": 4.97, "stable_charges": [5, 4, 3, 2, 1, 0, -1], "transition_levels": [{"charges": "+5/+4", "above_valence_band_eV": 1.59, "below_conduction_band_eV": 3.38}, {"charges": "+4/+3", "above_valence_band_eV": 2.41, "below_conduction_band_eV": 2.56}, {"charges": "+3/+2", "above_valence_band_eV": 3.1, "below_conduction_band_eV": 1.87}, {"charges": "+2/+1", "above_valence_band_eV": 3.14, "below_conduction_band_eV": 1.83}, {"charges": "+1/0", "above_valence_band_eV": 3.75, "below_conduction_band_eV": 1.22}, {"charges": "0/-1", "above_valence_band_eV": 4.22, "below_conduction_band_eV": 0.75}]}, "ground_state": {"method": "r²SCAN", "program": "our DFT code", "energy_above_hull_meV_per_atom": 0, "magnetic_order": "none"}, "notes_on_the_results": {"notes": ["VASP then ran HSE06 on seven of the defect's structures and on the perfect cell, with the atoms held. Those are the states that were stable in r²SCAN or might become so, with any other spin that lay lowest in PBEsol but that neither of the two could hold, and the hybrid hasn't tested any other charge. The valence-band top is the perfect cell's highest level, moved by r²SCAN's step from its k-point to the true top, and the gap of 5.0 eV is HSE06's by our DFT code.", "As the Fermi level rises through the gap, the defect's charge goes from +5 to +4, then +3, then +2, then +1, then 0, then −1. (+5/+4) lies 1.59 eV above the valence-band top and 3.38 eV below the conduction-band bottom. (+4/+3) lies 2.41 eV above the valence-band top and 2.56 eV below the conduction-band bottom. (+3/+2) lies 3.10 eV above the valence-band top and 1.87 eV below the conduction-band bottom. (+2/+1) lies 3.14 eV above the valence-band top and 1.83 eV below the conduction-band bottom. (+1/0) lies 3.75 eV above the valence-band top and 1.22 eV below the conduction-band bottom. (0/−1) lies 4.22 eV above the valence-band top and 0.75 eV below the conduction-band bottom.", "Counting from the valence-band top, the study from r²SCAN's energies, in the same gap, has (+5/+4) at 1.69 eV; (+4/+3) at 2.37 eV; (+3/+2) at 2.98 eV; (+2/+1) at 3.04 eV; (+1/0) at 3.88 eV; (0/−1) at 4.21 eV.", "At a charge of +3, it has 8 O at 2.14 to 2.24 Å. At a charge of +2, with one unpaired electron and 75% of the atoms' spin on two Nb, it has 8 O at 2.15 to 2.33 Å. At a charge of +4, with one unpaired electron and 76% of the atoms' spin on one Nb, it has 8 O at 2.13 to 2.18 Å. At a charge of +1, it has 8 O at 2.21 to 2.35 Å. At a charge of +5, it has 8 O at 2.07 to 2.15 Å.", "Where Nb has a partly filled d or f shell, its levels are less sure, since its structures and spins come from semilocal functionals, and a hybrid too can misplace such a shell. At a charge of +5 the correction for the cell's size is 3.2 eV. It takes the charge as a point, and hasn't been tested here at so high a charge, so what rests on that state is less sure than usual.", "The charge +2 is stable by only 0.02 eV, which is within this method's error, so it may not be stable at all. In such a compound of Nb, HSE06's gap may be too wide as well as too narrow, and the levels' depths err with it.", "Another form of this crystal is 5 meV per atom lower, so this one may be unstable to a distortion that this supercell can't hold."], "on_the_method": {"known_error": "This sort of defect wasn't checked systematically, but donors' levels deeper than 0.1 eV were 0.3 eV from measured ones on average, and anion vacancies' 0.5 eV."}}, "run_times": {"this_property": ["Our DFT code, r²SCAN single point (12 atoms, 72 k-points): 8 s on 4 vCPUs (Intel Xeon).", "Our DFT code, HSE06 single point with band energies (12 atoms, 40 k-points, bands at 3 k-points): 52 s on 16 vCPUs (AMD EPYC).", "Our DFT code, r²SCAN single point with band energies (12 atoms, 160 k-points, bands at 4 k-points): 13 s on 4 vCPUs (Intel Xeon).", "Our DFT code, r²SCAN DFPT Γ-point phonons, permittivity and Born charges with their ground state (12 atoms, 72 k-points, further k-points of its own for the field's response): 25 s on 16 vCPUs (AMD EPYC).", "pydefect, finite-size charge corrections, 29 runs: 2 to 3 s each on 4 vCPUs, summing to 66 s.", "Its runs, timed or not, include those on the perfect crystal, and the semilocal search for the defect's structures."]}}